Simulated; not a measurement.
{"formula": "Bi2GeO5", "space_group": "Pnma", "property": "electric field gradients and quadrupole couplings", "method": {"name": "r²SCAN", "program": "dft", "known_error": "In our tests on 74 crystals, 83 quadrupole couplings of various elements lay typically 10% from the measured ones, and within 25% four times in five, though small ones can be far off."}, "notes": ["The gradients are for atoms at rest. Vzz is the tensor's principal value of largest size. A coupling is the size of eQVzz/h, for the isotope's tabulated quadrupole moment Q (Stone, IAEA, INDC(NDS)-0833, 2021, and for Bi arXiv:2503.19488). A site's number counts its element's sites in the structure's order. The gradients are calculated with harder PAW data than usual, which can change the gradients at elements other than Bi by about a tenth.", "Spin–orbit coupling is left out, which can move the gradients at and beside Bi. In our tests it moved some heavy elements' by next to nothing, and Bi's in Bi₂Se₃ by over half.", "The remaining notes are on the crystal's structure and ground state.", "A real form can lie above another if it is made at high pressure or temperature. DFT can also misrank two forms, as r²SCAN puts rutile above anatase, and hcp Co above bcc.", "With spin–orbit coupling a gap in r²SCAN is usually too narrow, so it needn't be nearer the real one than the gap without."], "caution": "Some of these results are doubtful; see the notes after them.", "structure": {"cell": {"a": 11.172, "b": 3.924, "c": 10.954}, "sites": [["Bi", "4c", 0.0678, 0.25, 0.2123], ["Bi", "4c", 0.1425, 0.25, 0.5448], ["Ge", "4c", 0.2124, 0.25, 0.8569], ["O", "4c", 0.0091, 0.25, 0.3963], ["O", "4c", 0.0636, 0.25, 0.8098], ["O", "4c", 0.2549, 0.25, 0.0148], ["O", "4c", 0.2611, 0.25, 0.369], ["O", "4c", 0.3199, 0.25, 0.7363]], "relaxed_in": "r²SCAN", "starting_structure": "a calculated one from the Materials Project"}, "values": {"sites": {"Bi1": {"Vzz_1e21_V_per_m2": -52.0, "asymmetry": 0.48, "Vzz_axis": "towards a neighbouring O", "isotope": "209Bi", "quadrupole_coupling_size_MHz": 531, "highest_NQR_line_MHz": 86.8}, "Bi2": {"Vzz_1e21_V_per_m2": -25.4, "asymmetry": 0.09, "Vzz_axis": "along c", "isotope": "209Bi", "quadrupole_coupling_size_MHz": 259, "highest_NQR_line_MHz": 43.1}, "Ge": {"Vzz_1e21_V_per_m2": 11.8, "asymmetry": 0.33, "isotope": "73Ge", "quadrupole_coupling_size_MHz": 56.0, "highest_NQR_line_MHz": 9.26}, "O1": {"Vzz_1e21_V_per_m2": 6.32, "asymmetry": 0.56, "isotope": "17O", "quadrupole_coupling_size_MHz": 3.91, "highest_NQR_line_MHz": 1.11}, "O2": {"Vzz_1e21_V_per_m2": 8.51, "asymmetry": 0.35, "isotope": "17O", "quadrupole_coupling_size_MHz": 5.27, "highest_NQR_line_MHz": 1.54}, "O3": {"Vzz_1e21_V_per_m2": 6.43, "asymmetry": 0.1, "isotope": "17O", "quadrupole_coupling_size_MHz": 3.98, "highest_NQR_line_MHz": 1.19}, "O4": {"Vzz_1e21_V_per_m2": 6.84, "asymmetry": 0.93, "isotope": "17O", "quadrupole_coupling_size_MHz": 4.23, "highest_NQR_line_MHz": 1.13}, "O5": {"Vzz_1e21_V_per_m2": 6.71, "asymmetry": 0.35, "isotope": "17O", "quadrupole_coupling_size_MHz": 4.15, "highest_NQR_line_MHz": 1.22}}}, "ground_state": {"method": "r²SCAN", "program": "dft", "energy_above_hull_meV_per_atom": 52, "magnetic_order": "none"}, "notes_on_the_results": {"notes": ["By Löwdin's projections, Bi1's p orbital along the axis of Vzz holds 0.60 electrons, and the two across it 0.49 each on average; Bi2's p orbital along the axis of Vzz holds 0.57 electrons, and the two across it 0.51 each on average. These counts move charge from anions to cations, so they compare only between sites with like neighbours, and to about 0.03 electron. In our tests an imbalance of under 0.2 electron followed the gradient poorly.", "Where the asymmetry is near 1, Vzz's sign and axis say little.", "The remaining notes are on the crystal's structure and ground state.", "Another structure of this formula, one from the Materials Project in space group Cmc2_1, lies 44 meV per atom below the crystal.", "The ground state's band edges weren't searched for again with spin–orbit coupling, so its gap with that may be too wide.", "Without spin–orbit coupling, a wide gap in r²SCAN of an oxide of Bi is typically within about 10% of the measured edge of absorption."]}, "run_times": {"this_property": ["r²SCAN single point with electric field gradients (32 atoms, 90 k-points, 800 eV cutoff): 47 s on 16 vCPUs (AMD EPYC).", "r²SCAN single point (32 atoms, 90 k-points): 18 s on 16 vCPUs (AMD EPYC).", "Together these used 17 vCPU-minutes."]}}